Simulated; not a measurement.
{"formula": "Au2(SeO3)2(SeO4)", "space_group": "Cmc2_1", "property": "point defect", "of": {"defect": "interstitial Li"}, "method": {"name": "r²SCAN+rVV10 supercell at one k-point, searched from several starting structures in PBEsol, corrected for its size, and set against HSE06's band edges", "program": "VASP 6.6.1, with our DFT code for the band edges and the permittivity, and pydefect 0.10.1 for the correction", "known_error": "This sort of defect wasn't checked systematically, but donors' levels deeper than 0.1 eV were 0.4 eV from measured ones on average, and anion vacancies' 0.6 eV; formation energies were 0.5 eV off for Schottky and Frenkel pairs, nearly all in halides, and a like calculation of neutral oxygen vacancies was 0.8 eV off."}, "notes": ["Charges from +1 to −1 were calculated, in a supercell of 90 atoms whose images lie 10.4 Å apart. There, at one mean-value k-point, away from Γ, VASP relaxed six defect structures with PBEsol, and then, with r²SCAN+rVV10, the best at each charge that the defect held. A relaxation stops, often at its first step in the second functional, once it is predicted to gain under 4 meV more in the first or 8 meV in the second, and that gain is counted. One that runs out of steps may have up to 50 meV left. The size correction (after Kumagai and Oba) uses a static permittivity of 4.3 to 8.4 by axis.", "By these energies the crystal can't form from O₂ at 1000 K and 1 bar (−1.10 eV for O), so, of the growths that its competing phases allow, the one that needs the least of that gas is taken, whether or not it is the best. These energies put the crystal 4 meV per atom above its competing phases of other formulas, which is within the functional's error, so it is taken as level with them, which narrows the chemical potentials' range or fixes them. From its element at 0 K, whatever else that would form, it costs 4.41 eV less.", "Only its likeliest places were calculated, so a lower one may have been missed. Only the nearest neighbours are listed, so longer bonds may be left out. HSE06 often makes so wide a gap too narrow, by a few tenths of an eV or, in the widest, by over 2 eV, so levels may lie further from one edge or both than is given, and one just inside the true gap may be missed. The edges' error also passes into the formation energies of charged states, and of those with a shallow or localised carrier.", "The remaining notes are on the crystal's structure and ground state.", "In our tests on compounds of Rh, Ir, Pd, Pt or Au with oxygen or a halogen, the gap in r²SCAN+rVV10 was typically 30 to 50% narrower than HSE06's, which may itself be too wide."], "caution": "Some of these results are doubtful; see the notes after them.", "structure": {"cell": {"a": 16.738, "b": 6.293, "c": 8.269}, "sites": [["Au", "8b", 0.1597, 0.0324, 0], ["Se", "4a", 0, 0.1351, 0.6558], ["Se", "8b", 0.1605, 0.4587, 0.3785], ["O", "4a", 0, 0.2349, 0.476], ["O", "4a", 0, 0.2897, 0.8111], ["O", "8b", 0.0793, 0.0362, 0.1783], ["O", "8b", 0.1533, 0.3461, 0.0219], ["O", "8b", 0.1698, 0.2776, 0.535], ["O", "8b", 0.2402, 0.0287, 0.8212]], "relaxed_in": "r²SCAN+rVV10", "starting_structure": "a measured one from the Crystallography Open Database"}, "values": {"host_band_gap_eV": 2.67, "stable_charges": [1, 0], "further_charges_may_be_stable": true, "transition_levels": [{"charges": "+1/0", "above_valence_band_eV": null, "below_conduction_band_eV": null}], "formation_energy_with_fermi_level_at_valence_band_top_eV": {"+1": -1.24, "0": null}, "formation_energy_with_fermi_level_in_mid_gap_eV": 0.09, "growth_for_these_energies": {"chemical_potentials_from_elements_at_0_K_eV": {"Li": -4.41}, "in_equilibrium_with": ["solid Au₂O₃ from the Materials Project", "solid Au₂(Se₂O₅)(SeO₃)₂ from the Materials Project", "solid Li₂SeO₄ from the Materials Project"]}, "unpaired_electrons": {"+1": 0, "0": 1}}, "ground_state": {"method": "r²SCAN+rVV10", "program": "our DFT code", "energy_above_hull_meV_per_atom": 8, "magnetic_order": "none"}, "notes_on_the_results": {"notes": ["Aligned by the mean electrostatic potential, HSE06's valence-band top lies 0.86 eV below r²SCAN+rVV10's, and its conduction-band bottom 0.47 eV above r²SCAN+rVV10's, whose gap is 1.34 eV with the supercell's settings. These values leave out spin–orbit coupling, which widens the ground state's gap by 0.08 eV. Unless it is said below, a deep level stays put while those edges move, so its depth changes by that edge's shift.", "It isn't known whether the defect can turn negative.", "At a charge of +1, it has 4 O at 2.05 to 2.28 Å, and one O atom has moved 0.8 Å towards it. At a charge of 0 the defect has the localised electron. 44% of its orbital is on one Au, with 36% in all on four O nearby. The Au's 4 bonds to O, of 1.98 to 2.01 Å, lengthen by between 0.09 and 0.12 Å.", "The following capture's numbers are only for information, and aren't settled, since the energy of one of its two charges isn't. At a charge of 0 the defect can capture a hole from the valence-band top, which frees 2.19 eV. The atoms then move, by 3.1 amu^½ Å in mass-weighted distance, and give 0.61 eV to phonons, so the emission peaks at 1.58 eV. Of that relaxation, 0.12 eV is the correction for the cell's size, mostly for the ions' polarisation beyond it. The motion and its forces are only those within the cell. By the forces that set off that motion, the phonons' mean energy is 70 meV, and so the Huang–Rhys factor is 8.7. That makes the band 0.49 eV wide at half its height in the cold, and 0.52 eV at 300 K. The two states' parabolas cross 1.0 eV up, which is the classical barrier to capture without light. Any error in HSE06's gap passes into these energies.", "At a charge of 0 the electron is loosely trapped. In our tests such ones came out up to 1.1 eV deeper than in HSE06, so that charge's energy and levels aren't settled.", "These numbers aren't settled, and are only for information. With the Fermi level at the valence-band top, the formation energy came out at 0.94 eV at a charge of 0. A localised carrier's energy is from an orbital of the distorted cell without it, and moves with its band edge from r²SCAN to HSE06. Counted from the valence-band top, the runs put the level (+1/0) at 2.19 eV.", "With the Fermi level less than 1.24 eV above the valence-band top its energy is below zero, so it would form until it had pushed the Fermi level back."]}, "run_times": {"this_property": ["Our DFT code, r²SCAN single point (30 atoms, 24 k-points): 29 s on 4 vCPUs (AMD EPYC).", "Our DFT code, r²SCAN single point (30 atoms, 96 k-points): 18 s on 16 vCPUs (AMD EPYC).", "Our DFT code, r²SCAN single point with band energies (30 atoms, 24 k-points, bands at 49 k-points): 26 s on 16 vCPUs (AMD EPYC).", "Our DFT code, r²SCAN single point with band energies, 2 runs (30 atoms): 30 s (24 k-points, bands at 8 k-points) and 31 s (48 k-points, bands at 4 k-points) on 4 vCPUs.", "Our DFT code, HSE06 single point (30 atoms, 48 k-points): 2.3 min on 32 vCPUs (AMD EPYC).", "Our DFT code, r²SCAN DFPT Γ-point phonons, permittivity and Born charges with their ground state (30 atoms, 48 k-points, further k-points of its own for the field's response): 12 s on one H100 GPU.", "pydefect, finite-size charge corrections, 9 runs: 2 to 3 s each on 4 vCPUs (Intel Xeon), summing to 21 s.", "Its runs, timed or not, include those on the perfect crystal, and any on an element, but not those behind its hull of competing phases."]}}